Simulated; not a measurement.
{"reaction": "TiCl3(NHEt) → TiCl3 + NHEt", "what": "Loss of NHEt from trichloro(ethylamido)titanium as a radical, in the gas", "ligands": {"NHEt": "ethylamido"}, "about": "Each species is calculated as one uncharged molecule in vacuum, in its lowest form found, whatever its form in a real solid, liquid or vapour. Molecules are chosen to fill series, and some have never been made.", "series": ["Loss of NHEt from MCl3(NHEt) as a radical, in the gas", "Loss of X from TiCl3X as a radical, in the gas"], "method": {"program": "The DFT code, in Gaussian basis sets, with all electrons and scalar relativity (X2C).", "structures": "Shapes, conformers and spins were searched with the learned potential OrbMol-v2. The lowest few of each spin were then relaxed in PBE0-D3(BJ), which also gave the harmonic vibrations. That used x2c-TZVPPall on C and H, and the energies' basis on other atoms.", "energies": "Single points on those structures, each with a search for lower electronic states, in x2c-TZVPPall (quadruple zeta from K on) with added diffuse functions, and with no counterpoise correction. Open shells are unrestricted, and so is a singlet where that lowers it. Each species has the spin that is lowest in ωB97M-V, which is the main method. ωB97M(2) is a double hybrid. Its second-order term can fail badly for a partly filled d shell, above all in the first row.", "CCSD(T)": "On restricted Hartree–Fock orbitals, in x2c-TZVPPall, plus MP2's change on going to x2c-QZVPPall with added diffuse functions. Hf to Hg instead have cc-pwCVTZ-PP and cc-pwCVQZ-PP, with core potentials. The valence is correlated, with any shells just under it, and the rest is frozen. It isn't extrapolated to a complete basis.", "thermal_terms": "An ideal gas at 1 bar, of rigid rotors with PBE0-D3(BJ)'s unscaled harmonic vibrations. The entropy of modes under about 100 cm⁻¹ is damped by Grimme's formula. Only one conformer counts, so entropies and free energies of floppy molecules are rough. All the methods share these terms, and the spin–orbit shift.", "charges_and_bond_orders": "Intrinsic charges and spin populations come from the DFT code's own form of intrinsic atomic orbitals, and bond orders are Wiberg–Mayer indices in similar orbitals.", "spin_orbit_coupling": "Only degenerate radicals' first-order lowering is counted, from their PBE0 orbitals, or for a free atom from the DFT code's built-in PBE atom."}, "check_against_measurements": "This reaction counts as unchecked, as the check had too few cases like it. On 30 measured transition metals' bond enthalpies (nearly all to F, Cl or methyl, and none of them to Zr or Hf), ωB97M-V is off by a mean of 18 kJ/mol (4.8%), and passes the marks that were set beforehand.", "check_of_the_search": "Of 139 random reactions that were searched again, with 2.5 times the effort and other random starts, 0 of 263 species and 2 of 32 saddles came out over 4 kJ/mol lower. The largest fall in a barrier was 41 kJ/mol (13%). The reaction enthalpies moved by a mean of 0.1 kJ/mol (0.04%). That leaves out 1 whose repeat hadn't ended.", "doubts": ["Some of these results are doubtful; see the notes after them."], "products_less_reactants": {"enthalpy_at_298_K_kJ_per_mol": {"ωB97M-V": 298.0, "PBE0-D3(BJ)": 306.6, "r²SCAN-D4": 326.4, "ωB97M(2)": 328.8, "CCSD(T)": 333.3}, "agreement": "The 5 values agree on its sign. They span 35 kJ/mol, or 12% of ωB97M-V's.", "its_parts_kJ_per_mol": {"ωB97M-V electronic energy": 309.9, "spin–orbit shift": 0.0, "PBE0-D3(BJ) zero-point energy": -13.0, "heating to 298 K": 1.0}, "PBE0-D3(BJ)_entropy_at_298_K_J_per_mol_K": 171, "ωB97M-V_Gibbs_energy_at_1_bar_kJ_per_mol": {"298 K": 247, "500 K": 211, "700 K": 175}, "D3(BJ)_dispersion's_part_of_PBE0's_value_kJ_per_mol": 15.7}, "the_broken_bond_in_PBE0-D3(BJ)": {"ligand": "NHEt", "distances_Å": {"Ti–N": 1.826}, "bond_order": 1.23, "relaxed_force_constant_N_per_m": 396, "ligand's_intrinsic_charge_e": -0.13, "ligand's_Bader_charge_e": -0.34, "electronic_energy_to_part_the_unrelaxed_fragments_kJ_per_mol": 348, "their_relaxation_afterwards_kJ_per_mol": {"the rest": -21, "the ligand": -9}}, "ceilings_on_the_rate": {"method": "A rough ceiling, as no path was searched: the equilibrium constant, times the rate at which the two products would rejoin if every collision of hard spheres 5 Å across did so, and at most kT/h. A barrier to rejoining, a change of spin or the need to line up makes the real rate lower, perhaps by powers of ten. It's the forward rate alone, in the high-pressure limit, so a small molecule at a reactor's pressure can be far slower, and a surface far faster. The rates aren't checked against measurements, and an error of 10 kJ/mol changes one 8-fold at 300 °C. The methods share their entropies, whose error can be tenfold too, and isn't in the spread.", "200 °C": {"log10_of_the_rate_per_s": {"ωB97M-V": -14.0, "PBE0-D3(BJ)": -15.0, "r²SCAN-D4": -17.1, "ωB97M(2)": -17.4, "CCSD(T)": -17.9}, "spread_across_methods_in_powers_of_ten": 3.9, "in_ωB97M-V": {"set_by": "the products' parting", "ΔH_kJ_per_mol": 296, "log10_of_the_prefactor_of_exp(−ΔH/RT)_per_s": 18.7}}, "300 °C": {"log10_of_the_rate_per_s": {"ωB97M-V": -8.3, "PBE0-D3(BJ)": -9.0, "r²SCAN-D4": -10.9, "ωB97M(2)": -11.1, "CCSD(T)": -11.5}, "spread_across_methods_in_powers_of_ten": 3.2, "in_ωB97M-V": {"set_by": "the products' parting", "ΔH_kJ_per_mol": 295, "log10_of_the_prefactor_of_exp(−ΔH/RT)_per_s": 18.6}}, "400 °C": {"log10_of_the_rate_per_s": {"ωB97M-V": -4.2, "PBE0-D3(BJ)": -4.9, "r²SCAN-D4": -6.4, "ωB97M(2)": -6.6, "CCSD(T)": -7.0}, "spread_across_methods_in_powers_of_ten": 2.7, "in_ωB97M-V": {"set_by": "the products' parting", "ΔH_kJ_per_mol": 294, "log10_of_the_prefactor_of_exp(−ΔH/RT)_per_s": 18.6}}}, "species": [{"species": "TiCl3(NHEt)", "name": "trichloro(ethylamido)titanium", "formula": "C2H6Cl3NTi", "spin": "singlet", "starts_relaxed": {"by the learned potential": 24, "by DFT, until clearly higher": 2}, "in_PBE0-D3(BJ)": {"bonds_to_the_centre": [{"ligand": "Cl", "count": 2, "distances_Å": {"Ti–Cl": 2.199}, "bond_order": 0.96, "relaxed_force_constant_N_per_m": 236, "ligand's_intrinsic_charge_e": -0.38}, {"ligand": "Cl", "count": 1, "distances_Å": {"Ti–Cl": 2.184}, "bond_order": 1.02, "relaxed_force_constant_N_per_m": 249, "ligand's_intrinsic_charge_e": -0.35}, {"ligand": "NHEt", "count": 1, "distances_Å": {"Ti–N": 1.826}, "bond_order": 1.23, "relaxed_force_constant_N_per_m": 396, "ligand's_intrinsic_charge_e": -0.13}], "angles_degrees": {"Cl–Ti–Cl": [109, 113], "Cl–Ti–N": [107, 108]}, "centre's_charge_e": {"intrinsic": 1.24, "Bader": 2.08}, "dipole_moment_D": 3.74, "highest_filled_level_eV": -7.95, "orbital_gap_eV": 5.01, "zero_point_energy_kJ_per_mol": 227.0, "entropy_at_298_K_J_per_mol_K": 438, "strongest_harmonic_infrared_bands_[cm⁻¹,km/mol]": [[502, 146], [515, 174], [690, 90], [1126, 85], [3566, 59]], "atoms_Å": "Ti 0.000 0.000 0.000; Cl 2.181 -0.011 -0.279; Cl -0.961 -0.803 -1.806; Cl -0.785 1.950 0.593; C 1.058 -2.814 2.507; C 0.048 -2.539 1.410; N -0.362 -1.146 1.375; H 0.640 -2.585 3.490; H 1.349 -3.866 2.502; H 1.952 -2.206 2.365; H -0.839 -3.172 1.528; H 0.477 -2.793 0.436; H -0.828 -0.832 2.217"}}, {"species": "TiCl3", "name": "titanium trichloride", "formula": "Cl3Ti", "spin": "doublet", "⟨S²⟩_in_ωB97M-V": 0.753, "starts_relaxed": {"by the learned potential": 16, "by DFT, until clearly higher": 5}, "in_PBE0-D3(BJ)": {"bonds_to_the_centre": [{"ligand": "Cl", "count": 3, "distances_Å": {"Ti–Cl": 2.19}, "bond_order": 0.99, "relaxed_force_constant_N_per_m": 248, "ligand's_intrinsic_charge_e": -0.4}], "angles_degrees": {"Cl–Ti–Cl": [120]}, "centre's_charge_e": {"intrinsic": 1.18, "Bader": 1.81}, "centre's_intrinsic_spin_population": 1.08, "dipole_moment_D": 0.0, "highest_filled_level_eV": -7.67, "orbital_gap_eV": 4.49, "zero_point_energy_kJ_per_mol": 9.9, "entropy_at_298_K_J_per_mol_K": 333, "strongest_harmonic_infrared_bands_[cm⁻¹,km/mol]": [[503, 340]], "atoms_Å": "Ti 0.000 0.000 0.000; Cl 0.498 -2.129 0.122; Cl -1.982 0.623 -0.694; Cl 1.484 1.506 0.572"}}, {"species": "NHEt", "name": "ethylaminyl radical", "formula": "C2H6N", "smiles": "CC[NH]", "spin": "doublet", "⟨S²⟩_in_ωB97M-V": 0.754}], "notes_on_the_results": {"doubts": ["ωB97M-V's reaction energy is 35 kJ/mol below CCSD(T)'s 345 (both electronic), so the main value is unsure."]}, "run_times": ["search over shapes, conformers and spins, with the learned potential OrbMol-v2, 3 runs (4 to 13 atoms): 15 to 59 s each on 4 vCPUs (AMD EPYC, Intel Xeon).", "PBE0-D3(BJ) relaxations and vibrations, in the DFT code (13 atoms): 294 s on 8 vCPUs (AMD EPYC).", "single points in four functionals, with PBE0's charges and bond orders, in the DFT code (13 atoms): 121 s on 8 vCPUs (AMD EPYC).", "PBE0-D3(BJ) relaxations and vibrations, in the DFT code, 2 runs (4 to 9 atoms): 27 to 280 s each on 4 vCPUs (AMD EPYC).", "single points in four functionals, with PBE0's charges and bond orders, in the DFT code, 2 runs (4 to 9 atoms): 35 to 59 s each on 4 vCPUs (AMD EPYC).", "CCSD(T) in a triple-zeta basis, and MP2 in a quadruple-zeta one, in the DFT code (13 atoms): 251 s on 16 vCPUs (AMD EPYC).", "CCSD(T) in a triple-zeta basis, and MP2 in a quadruple-zeta one, in the DFT code, 2 runs (4 to 9 atoms): 43 to 104 s each on 8 vCPUs (AMD EPYC).", "PBE0-D3(BJ) single points of the two unrelaxed fragments, in the DFT code (4 atoms): 14 s on 4 vCPUs (AMD EPYC)."]}